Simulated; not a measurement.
{"formula": "CaLaFeCrO6", "space_group": "Pc", "property": "magnetic ground state among collinear orders", "method": {"name": "r²SCAN+U (U = 2.5 eV on Fe and 1 eV on Cr)", "program": "dft", "known_error": "On oxides and halides with a U in our tests, it told rightly whether a magnet has a net moment or is an antiferromagnet in 158 of 184, missed measured ordered moments by 0.3 μB on average, and gave an order to 10 of 11 that really have none. Its competing phases and elements may have used one too. Put on one zero, their energies agreed within 0.13 meV per atom in nine of ten, but about one magnetic run in fifty ended in another state."}, "notes": ["The moments are spins alone, and a site's is that within a sphere whose radius is about 0.4 of its atom's shortest bond.", "A label such as O1 counts that element's sites, in the structure's order.", "In our tests on oxides, the gap in r²SCAN with a U missed measured ones by 0.5 eV on average, and was about as often too wide as too narrow."], "caution": "Some of these results are doubtful; see the notes after them.", "structure": {"cell": {"a": 5.451, "b": 5.467, "c": 9.368, "beta": 125.39}, "sites": [["Ca", "2a", 0, 0.2116, 0], ["La", "2a", 0.4827, 0.276, 0.4988], ["Fe", "2a", 0.2385, 0.252, 0.7492], ["Cr", "2a", 0.739, 0.249, 0.2488], ["O", "2a", 0.0549, 0.0301, 0.2865], ["O", "2a", 0.4151, 0.4623, 0.2087], ["O", "2a", 0.4957, 0.0224, 0.7173], ["O", "2a", 0.575, 0.2616, 0.0086], ["O", "2a", 0.9188, 0.2358, 0.4933], ["O", "2a", 0.9873, 0.4737, 0.7909]], "relaxed_in": "r²SCAN+U (U = 2.5 eV on Fe and 1 eV on Cr)", "starting_structure": "a calculated one from the Materials Project"}, "values": {"magnetic_order": "antiferromagnetic", "kind_of_order_is_decided_in_this_method": true, "net_moment_μB_per_formula_unit": 0.0, "site_moments_μB": {"Fe": [3.93, -3.93], "Cr": [1.67, -1.67], "O1": [0.07, -0.07], "O2": [0.08, -0.08], "O3": [0.06, -0.06], "O4": [0.05, -0.05], "O5": [0.1, -0.1], "O6": [0.07, -0.07]}, "list_of_orders": [{"order": "the ground state's order (spins opposed in none of the Cr–Fe pairs at 3.81 Å, all at 3.83 Å, half at 3.86 Å, 3/5 of the Fe–Fe pairs at 5.44 Å and all at 5.47 Å)", "energy_meV_per_magnetic_atom": -16.7}, {"order": "spins opposed in all of the Cr–Fe pairs at 3.81 Å, none at 3.83 Å, half at 3.86 Å, 3/5 of the Fe–Fe pairs at 5.44 Å and all at 5.47 Å", "energy_meV_per_magnetic_atom": -15.5}, {"order": "spins opposed in none of the Cr–Fe pairs at 3.81 Å, all at 3.83 Å, half at 3.86 Å, 3/5 of the Fe–Fe pairs at 5.44 Å and none at 5.47 Å", "energy_meV_per_magnetic_atom": -12.9}, {"order": "Cr opposed to Fe (spins opposed in all of the Cr–Fe pairs at 3.81 Å, all at 3.83 Å, all at 3.86 Å, none of the Fe–Fe pairs at 5.44 Å and none at 5.47 Å)", "energy_meV_per_magnetic_atom": -5.0}, {"order": "parallel spins", "energy_meV_per_magnetic_atom": 0}]}, "ground_state": {"method": "r²SCAN+U", "program": "dft", "energy_above_hull_meV_per_atom": 30}, "notes_on_the_results": {"notes": ["By their coarse meshes of k-points, the list's energies can be several meV off.", "Spins are opposed in half of the Cr–Fe pairs at 3.82 Å and in half at 3.86 Å. The pairs that O bridges at over 140° are Cr–O–Fe at 3.82 Å (155 to 159°) and 3.86 Å (155 to 160°), half opposed.", "This is the lowest state found from 19 collinear starts. The list's distances and energies, per Fe or Cr atom, are from rougher runs with fewer k-points, on the structure relaxed from parallel spins. With the two compared states relaxed and with the full k-points, this state lies 17.6 meV per Fe or Cr atom below parallel spins. The list leaves out further states, from −11.4 up.", "The electrons with a U may settle in several states, and this is the lowest that a search found in this cell."]}}